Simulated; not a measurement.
{"formula": "TmAu", "space_group": "Pm-3m", "property": "relaxed structure and ground state", "method": {"name": "OFR2", "program": "VASP 6.6.1", "in_general": "The crystal is relaxed with density functional theory in VASP, a plane-wave PAW code, using OFR2, a meta-GGA functional that takes the density's Laplacian in place of the orbitals' kinetic energy, with spin. DFT starts from a learned potential's guess (PET-MAD or PET-OMat) where that lies near the starting structure, and from the starting structure too where the guess goes far. A few collinear magnetic orders are tried wherever a moment survives, and the relaxation keeps the starting symmetry unless such an order lowers it. All this is at 0 K, for perfectly ordered crystals, without zero-point energy, spin–orbit coupling, a Hubbard U or long-range dispersion forces. VASP gives the energies, forces and stresses, and our own optimiser moves the atoms and the cell, with the stress corrected for the finite cutoff. In our tests 14 of 17 magnets with up to four atoms gave a result, for 4 to 38 core-hours each, and most larger ones hadn't after three hours on 16 CPUs. Its stress missed its energy's slope by enough to move the volumes of elemental H, Mn and Fe by 4 to 5%, and its forces on Zr were noisy by up to 0.08 eV/Å. Two elements that it doesn't take here converged in it to energies that seem too low by over 0.1 eV per atom, and a compound could do the same.", "caveats": ["Holding 4f in the core can leave false steps in formation energy against La and Lu, which keep it in the valence. We haven't measured them in OFR2. A frozen 4f shell overstates the lanthanides' contraction. In our r²SCAN tests against measured cells, insulators' volumes were typically 2% too large with Pr or Nd and 1 to 2% too small with Dy to Tm, against 0.5% too large with Y, La or Lu.", "In our tests this functional took one or more elements, which it isn't run on, to energies that seem too low by over 0.1 eV per atom. A compound could do the same.", "Our PAW files hold the 4f electrons of Tm in the core, as those of a trivalent ion, so its 4f moments and levels are left out unless a method treats that shell by name."]}, "notes": ["Tm is calculated as trivalent, with its 4f electrons held in the core, so their moment and levels are left out.", "Holding 4f in the core can leave false steps in formation energy against La and Lu, which keep it in the valence. We haven't measured them in OFR2. A frozen 4f shell overstates the lanthanides' contraction. In our r²SCAN tests against measured cells, insulators' volumes were typically 2% too large with Pr or Nd and 1 to 2% too small with Dy to Tm, against 0.5% too large with Y, La or Lu."], "values": {"volume_Å3_per_atom": 21.36, "density_g_per_cm3": 14.22, "formation_energy_eV_per_atom": -0.918, "band_gap_eV": 0.0, "magnetic_order_without_4f_moments": "none"}, "structure": {"cell": {"a": 3.496}, "sites": [["Tm", "1a", 0, 0, 0], ["Au", "1b", 0.5, 0.5, 0.5]], "relaxed_in": "OFR2", "starting_structure": "a measured one from the Crystallography Open Database", "before_relaxation": {"space_group": "Pm-3m", "cell": {"a": 3.52}, "sites": [["Tm", "1a", 0, 0, 0], ["Au", "1b", 0.5, 0.5, 0.5]]}}, "measured": ["Measured at an unlisted temperature: a = 3.520 Å (McMasters et al., Journal of the Less Common Metals, 1971; COD 1510316). The relaxed volume is 2.0% smaller."], "notes_on_the_results": {"notes": ["Relaxed TmAu: space group Pm-3m, 2 atoms in the primitive cell, 21.36 Å³ per atom, 14.22 g/cm³", "Neighbours: Tm has 8 Au at 3.03 Å and 6 Tm at 3.50 Å. Au has 8 Tm at 3.03 Å and 6 Au at 3.50 Å.", "Formation energy: −0.918 eV per atom, from hcp Tm (space group P6_3/mmc) and fcc Au (space group Fm-3m).", "Magnetism: no moments. No lower state came from starting with parallel or opposed spins. Tm's 4f moment is left out, since its 4f electrons are held in the core.", "Band gap (OFR2): none, so it is a metal. The density of states at the Fermi level, averaged over about 0.1 eV, is 0.46 per eV per atom."]}, "run_times": {"this_calculation": ["VASP, OFR2 single point, 7 runs (light settings): from 25 s (2 atoms, 5×5×5 k-mesh, spin-polarised) to 2.5 min (4 atoms, 512 k-points, spin-polarised) on 4 vCPUs (AMD EPYC), summing to 8.8 min.", "The learned potential PET-OMat, finite-difference Hessian to precondition DFT's relaxation, 2 runs (2 atoms): 7 to 8 s each on 4 vCPUs.", "VASP, OFR2 relaxation, 2 runs (2 atoms, 3 steps): 1.8 min (11×11×11 k-mesh) and 2.9 min (2,916 k-points) on 4 vCPUs (AMD EPYC).", "VASP, OFR2 single point with band energies (2 atoms, 11×11×11 k-mesh, bands at 118 k-points): 39 s on 4 vCPUs (Intel Xeon).", "Together these used 58 vCPU-minutes."]}}